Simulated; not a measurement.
{"formula": "RbKPuF6", "space_group": "P-31c", "property": "relaxed structure and formation energy", "method": {"name": "r²SCAN", "program": "dft", "known_error": "On compounds of Pa to Cm in our tests, with or without rVV10, it missed over 50 measured formation enthalpies by 0.07 to 0.08 eV per atom and 147 volumes by 2.2% on average."}, "notes": ["A learned potential took the relaxation's first steps, and DFT finished it. No distortion of lower symmetry was looked for, except any that an order of spins or orbitals brings, so the crystal may be unstable against one.", "The values with spin–orbit coupling rest on a further run, with no atom moved and the spins started along c. All the others leave it out. With Pa to Cm we haven't tested the coupling's effect on the formation energy against measurement, and it can differ much between functionals and between programs.", "The hull is built from a list of measured and predicted phases of these elements, in the same method. Most of those were relaxed by a learned potential and then loosely by DFT, which in a few left the potential's cell as it was.", "In our tests the cohesive energies of Th to Cm missed by up to 1 eV per atom.", "The density takes Pu's mass number as 244.", "The formation energy is relative to bcc Rb, bcc K, distorted δ-Pu (not its usual form, antiferromagnetic in r²SCAN, unlike the real metal) and F₂ molecules.", "Our list of phases has no other structure of this formula, so none was compared.", "A partly filled 5f shell has several states in r²SCAN, and a calculation can end in one that is up to 0.1 eV per atom above the lowest, with another gap and another ranking of the magnetic orders.", "The moments on plutonium are the spins alone, without the orbital moment, which opposes the spin and is usually as large or larger. The real moments on plutonium, and their order, may be quite different, or they may vanish.", "Plutonium has no stable isotope, so this crystal is radioactive.", "With spin–orbit coupling a gap in r²SCAN is usually too narrow, so it needn't be nearer the real one than the gap without.", "r²SCAN can choose the wrong magnetic order, or give one to a crystal that really has none."], "caution": "Some of these results are doubtful; see the notes after them.", "values": {"formation_energy_eV_per_atom": -3.506, "energy_above_hull_meV_per_atom": 80, "cohesive_energy_eV_per_atom": 4.63, "band_gap_eV": 1.49, "gap_is_direct": true, "least_direct_gap_eV": 1.49, "density_g_per_cm3": 4.09, "volume_Å3_per_atom": 21.75, "magnetic_order": "ferromagnetic", "kind_of_order_is_decided_in_this_method": false, "net_moment_μB_per_formula_unit": 4.0, "formation_energy_with_spin_orbit_eV_per_atom": -3.519, "band_gap_with_spin_orbit_eV": 1.28, "dimensions_of_bonding": 3, "is_polar": false, "nearest_neighbours_Å": {"Pu–F": 2.16, "K–F": 2.66, "Rb–F": 2.83}, "neighbours": {"Rb": "6 F at 2.83 Å [RbF₆ octahedron, angles 83 to 97°]", "K": "6 F at 2.66 Å", "Pu": "6 F at 2.16 Å [PuF₆ octahedron, angles 84 to 95°]", "F": "1 Pu at 2.16 Å, 1 K at 2.66 Å and 1 Rb at 2.83 Å"}, "shortest_distances_of_other_pairs_Å": {"K–Pu": 3.84}, "lowest_mixture_of_other_formulas": [{"formula": "Rb2PuF6", "space_group": "Cmcm", "share_of_atoms": 0.5, "formation_energy_eV_per_atom": -3.571, "structure_is_by_analogy": true}, {"formula": "K2PuF6", "space_group": "Immm", "share_of_atoms": 0.5, "formation_energy_eV_per_atom": -3.601, "structure_is_by_analogy": true}], "energy_above_that_mixture_meV_per_atom": 80}, "structure": {"cell": {"a": 6.643, "c": 10.243}, "sites": [["Rb", "2b", 0, 0, 0], ["K", "2c", "1/3", "2/3", 0.25], ["Pu", "2d", "2/3", "1/3", 0.25], ["F", "12i", 0.0543, 0.393, 0.6386]], "relaxed_in": "r²SCAN", "before_relaxation": {"source": "a calculated one from the Alexandria database", "space_group": "P-31c", "cell": {"a": 6.704, "c": 10.244}, "sites": [["Rb", "2b", 0, 0, 0], ["K", "2c", "1/3", "2/3", 0.25], ["Pu", "2d", "2/3", "1/3", 0.25], ["F", "12i", 0.0589, 0.3968, 0.6368]]}}, "notes_on_the_results": {"notes": ["The magnetic order is undecided, since the lowest states are too close to rank with confidence.", "A distortion to a lower symmetry strains the crystal by up to 1.2% and shifts atoms by up to 0.04 Å, which is averaged out in the structure that is given.", "The band gap is direct, at Γ. Both edges of the gap belong to the majority spin. The conduction bands are as low at M, to within 0.01 eV. r²SCAN puts the filled 5f levels of plutonium too high and the empty ones too low, so the real gap may be much wider than r²SCAN's, as it was by 1.5 to 2 eV in our tests of three dioxides."]}, "run_times": {"relaxation_and_ground_state": ["The learned potential PET-OMat, first guess at the structure, which DFT may not use (18 atoms): 7 s on 4 vCPUs (AMD EPYC).", "r²SCAN single point, 4 runs (18 atoms, 24 k-points, spin-polarised): from 44 s to 64 s (both of those: light settings) on 4 vCPUs (Intel Xeon), summing to 3.5 min.", "r²SCAN single point, 13 runs (spin-polarised): from 15 s (18 atoms, 144 k-points) to 8.6 min (36 atoms, 72 k-points) on 16 vCPUs, summing to 23 min.", "r²SCAN relaxation, 3 runs (spin-polarised, 8 steps): from 96 s (18 atoms, 24 k-points) to 14 min (36 atoms, 12 k-points) on 16 vCPUs (Intel Xeon), summing to 21 min.", "r²SCAN relaxation, with its SCF unconverged (36 atoms, 12 k-points, spin-polarised): 2.2 min on 16 vCPUs (Intel Xeon).", "r²SCAN single point with band energies, 3 runs (18 atoms, spin-polarised): from 30 s (18 k-points, bands at 17 k-points) to 2.0 min (108 k-points, bands at 46 k-points) on 16 vCPUs (Intel Xeon), summing to 3.7 min.", "r²SCAN+SOC single point with band energies, 2 runs (18 atoms, 18 k-points): 2.7 min (bands at 17 k-points) and 13 min (with a search for the band edges over many further k-points) on 16 vCPUs.", "Together these used 18 vCPU-hours."]}}